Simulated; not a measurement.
{"formula": "C7H12N2O3", "space_group": "P-1", "property": "spin–orbit splittings at the band edges", "method": {"name": "r²SCAN with spin–orbit coupling", "program": "dft", "known_error": "In our tests on 11 semiconductors with no atom heavier than tellurium, r²SCAN's split-off energies were typically 5% under the measured ones (in Carrier and Wei, arXiv:cond-mat/0403409), while its gaps are usually too narrow, and its spin splittings have had only one test against measurement (Sakano et al., arXiv:1205.3005)."}, "notes": ["The bands, and so the gap, were made self-consistent with spin–orbit coupling, with no atom moved.", "The crystal has an inversion, which with time reversal keeps every level twofold, so no band's spins are split.", "Coordinates of k are in the reciprocal axes of the conventional cell.", "The remaining notes are on the crystal's structure and ground state.", "In a crystal of molecules, the gap in r²SCAN+rVV10 was typically 35 to 45% narrower than by G₀W₀ in our tests."], "structure": {"cell": {"a": 7.291, "b": 7.511, "c": 7.874, "alpha": 89.56, "beta": 100.15, "gamma": 110.52}, "sites": [["C", "2i", 0.0779, 0.2235, 0.3628], ["C", "2i", 0.0831, 0.8016, 0.177], ["C", "2i", 0.2771, 0.696, 0.932], ["C", "2i", 0.2972, 0.8159, 0.2323], ["C", "2i", 0.3467, 0.5826, 0.6647], ["C", "2i", 0.4079, 0.2692, 0.0617], ["C", "2i", 0.4218, 0.2006, 0.9066], ["H", "2i", -0.0107, 0.6596, 0.1213], ["H", "2i", 0.0287, 0.8287, 0.2908], ["H", "2i", 0.0694, 0.9057, 0.0826], ["H", "2i", 0.1643, 0.0501, 0.5129], ["H", "2i", 0.1198, 0.6658, 0.881], ["H", "2i", 0.208, 0.5998, 0.6052], ["H", "2i", 0.2852, 0.2829, 0.1136], ["H", "2i", 0.3095, 0.1306, 0.7956], ["H", "2i", 0.3071, 0.7117, 0.3273], ["H", "2i", 0.3283, 0.4325, 0.6674], ["H", "2i", 0.3917, 0.9581, 0.2878], ["H", "2i", 0.4655, 0.655, 0.5947], ["O", "2i", 0.1003, 0.873, 0.6235], ["O", "2i", 0.1307, 0.3657, 0.2748], ["O", "2i", 0.225, 0.1685, 0.45], ["N", "2i", 0.3807, 0.775, 0.0869], ["N", "2i", 0.4031, 0.6685, 0.8403]], "relaxed_in": "r²SCAN+rVV10", "starting_structure": "a measured one from the Crystallography Open Database"}, "values": {"r²SCAN_gap_without_the_coupling_eV": 4.32, "r²SCAN_gap_with_the_coupling_eV": 4.32, "valence_top_at": "zone-boundary point k = (0, 0.5, −0.5)", "conduction_bottom_at": "zone-boundary point k = (0, 0.5, −0.5)", "valence_spin_splitting_meV": 0, "valence_spin_splitting_coefficient_α_eV_Å": 0, "conduction_spin_splitting_meV": 0, "conduction_spin_splitting_coefficient_α_eV_Å": 0}, "ground_state": {"method": "r²SCAN+rVV10", "program": "dft", "energy_above_hull_meV_per_atom": 149, "magnetic_order": "none"}, "notes_on_the_results": {"notes": ["Without the coupling, neither edge is a threefold level that lies clear of the other bands, so no split-off energy is given.", "The remaining notes are on the crystal's structure and ground state.", "Its volume ends 7% smaller than in the measured structure from which it began. The calculation leaves out thermal and zero-point expansion."]}, "run_times": {"this_property": ["r²SCAN single point, 2 runs (48 atoms): 5 s (36 k-points) and 16 s (120 k-points) on 16 vCPUs (AMD EPYC).", "r²SCAN single point with band energies, 2 runs (48 atoms, 36 k-points): 8 s (bands at 7 k-points) and 22 s (bands at 106 k-points) on 16 vCPUs (AMD EPYC).", "r²SCAN+SOC single point with band energies (48 atoms, 36 k-points, with a search for the band edges over many further k-points): 29 s on 16 vCPUs (AMD EPYC).", "Together these used 21 vCPU-minutes."]}}